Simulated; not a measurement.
{"formula": "TaCoRuRh", "space_group": "Pmmm", "property": "magnetic ground state among collinear orders", "method": {"name": "r²SCAN", "program": "dft", "known_error": "On metals of V to Ni other than oxides and halides in our tests, it told rightly whether a magnet has a net moment or is an antiferromagnet in 82 of 96, made strong magnets' net moments 14% too large on average, and gave moments to 13 of 22 that have no magnetic order. Its competing phases and elements may have used any of our builds. Put on one zero, their energies agreed within 0.13 meV per atom in nine of ten, but about one magnetic run in fifty ended in another state."}, "notes": ["The moments are spins alone, and a site's is that within a sphere whose radius is about 0.4 of its atom's shortest bond.", "The values with spin–orbit coupling rest on a further run, with no atom moved and the spins started along c. All the others leave it out.", "r²SCAN puts the magnetic metals Cr, Fe and Co too low in energy beside many of their compounds, so one that has been made can seem unstable, most of all where that element is among its competing phases.", "Plain r²SCAN's moments in the antiferromagnetic metals that we tested were about right where the measured ones are large, but 1 to 2 μB too high where those are about 2 μB or less. Plain r²SCAN also gives moments, small or large, to many metals that have no magnetic order."], "caution": "Some of these results are doubtful; see the notes after them.", "values": {"magnetic_order": "antiferromagnetic", "kind_of_order_is_decided_in_this_method": true, "net_moment_μB_per_formula_unit": 0.0, "site_moments_μB": {"Co": [1.54, -1.54], "Ru": [0.25, -0.25]}, "with_spin_orbit": {"sizes_of_spin_moments_μB": {"Co": 1.54, "Ru": 0.26}}, "without_it_on_the_same_k_points": {"sizes_of_spin_moments_μB": {"Co": 1.55, "Ru": 0.27}}, "list_of_orders": [{"order": "the ground state's order (spins opposed in none of the Co–Co pairs at 3.67 Å, none at 3.84 Å and all at 3.94 Å)", "energy_meV_per_magnetic_atom": -87}, {"order": "spins opposed in none of the Co–Co pairs at 3.67 Å, all at 3.84 Å and all at 3.94 Å", "energy_meV_per_magnetic_atom": -55}, {"order": "spins opposed in none of the Co–Co pairs at 3.67 Å, all at 3.84 Å and none at 3.94 Å", "energy_meV_per_magnetic_atom": -51}, {"order": "spins opposed in all of the Co–Co pairs at 3.67 Å, all at 3.84 Å and none at 3.94 Å", "energy_meV_per_magnetic_atom": -15.5}, {"order": "parallel spins", "energy_meV_per_magnetic_atom": 0}]}, "structure": {"cell": {"a": 3.662, "b": 3.912, "c": 3.867}, "sites": [["Ta", "1a", 0, 0, 0], ["Co", "1g", 0, 0.5, 0.5], ["Ru", "1f", 0.5, 0.5, 0], ["Rh", "1d", 0.5, 0, 0.5]], "relaxed_in": "r²SCAN", "starting_structure": "a calculated one from the Alexandria database"}, "ground_state": {"method": "r²SCAN", "program": "dft", "energy_above_hull_meV_per_atom": 61}, "notes_on_the_results": {"notes": ["By their coarse meshes of k-points, the list's energies can be several meV off.", "Spins are parallel out to 3.87 Å, and opposed in all of the Co–Co pairs at 3.91 Å and in none at 5.33 Å. The spins form alternating (010) layers, 3.9 Å apart.", "This is the lowest state found from ten collinear starts. The list's distances and energies, per Co, are from rougher runs with fewer k-points, on the structure relaxed from parallel spins. With the two compared states relaxed and with the full k-points, this state lies 90 meV per Co below parallel spins. The list leaves out further states, from −7.7 up."]}}